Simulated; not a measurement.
{"formula": "C11H12CoN2O4", "space_group": "P-1", "property": "orbital make-up of the electronic states", "method": {"name": "r²SCAN+rVV10, with Löwdin's projections of the states", "program": "our DFT code", "known_error": "In our tests on 61 crystals, our DFT code and VASP agreed within 0.05 eV on a centre and 1 point on a share nine times in ten, but another choice of orbitals often changes a share by 10 to 60% of itself, and typically moves a centre by 0.1 eV, or by 0.3 for an early metal's d and 0.7 for a metal's p."}, "notes": ["Our DFT code projects the states on free atoms' orbitals, made orthogonal by Löwdin's method, and our own script averages over energy, so counts and shares are approximate.", "A shell's centre is the mean energy of the middle 80% of its filled states, over all its element's atoms, and its marks are the means around their 10% and 90% points. Its count includes its share of the bonds, so a formally empty shell has one too.", "Energies are from the valence-band top, and states are counted down to −12 eV. A shell may have gaps between its marks, so its centre is a mean and needn't be a level. Weight in a distant band can pull a mark far out, and the centre too.", "The shares of the highest filled and the lowest empty state are means over any states that are degenerate with them. Those within 0.3 eV can differ, since a flatter band nearby can outweigh that state.", "The rest of the states lies in shells that aren't named, such as most elements' outer s, or in no orbital, as between the atoms. Most metals' empty p shells aren't projected on, so their neighbours' counts and shares take in part of that weight.", "The remaining notes are on the crystal's structure and ground state.", "Without a U, the gap in r²SCAN+rVV10 of a compound with moments on an open d shell can be several times too narrow.", "r²SCAN+rVV10 can choose the wrong magnetic order, or give one to a crystal that really has none."], "caution": "Some of these results are doubtful; see the notes after them.", "structure": {"cell": {"a": 7.169, "b": 7.777, "c": 9.706, "alpha": 86.28, "beta": 83.49, "gamma": 85.52}, "sites": [["N", "2i", 0.2248, 0.0993, 0.4401], ["N", "2i", 0.2319, 0.8274, 0.5146], ["H", "2i", 0.0307, 0.2269, 0.8816], ["H", "2i", 0.0717, 0.6377, -0.0102], ["H", "2i", 0.1277, 0.9087, 0.3211], ["H", "2i", 0.1577, 0.9214, 0.909], ["H", "2i", 0.1964, 0.2081, 0.3798], ["H", "2i", 0.2231, 0.9691, 0.0709], ["H", "2i", 0.3306, 0.2053, 0.6116], ["H", "2i", 0.3431, 0.8598, 0.7059], ["H", "2i", 0.3546, 0.3616, 0.9475], ["H", "2i", 0.4171, 0.6871, 0.8896], ["H", "2i", 0.4311, 0.1752, 0.8614], ["H", "2i", 0.5083, 0.8886, 0.9003], ["Co", "2i", 0.2005, 0.5748, 0.5468], ["C", "2i", 0.079, 0.5131, 0.277], ["C", "2i", 0.1057, 0.7215, 0.0689], ["C", "2i", 0.1895, 0.9392, 0.4117], ["C", "2i", 0.2059, 0.615, 0.1765], ["C", "2i", 0.2226, 0.8652, -0.0003], ["C", "2i", 0.292, 0.0918, 0.5671], ["C", "2i", 0.2961, 0.922, 0.6124], ["C", "2i", 0.3911, 0.6177, 0.1869], ["C", "2i", 0.4233, 0.7919, 0.9586], ["C", "2i", 0.4763, 0.5181, 0.3025], ["C", "2i", 0.4813, 0.2799, 0.9151], ["O", "2i", 0.0009, 0.4063, 0.6173], ["O", "2i", 0.0403, 0.3648, 0.2556], ["O", "2i", 0.346, 0.4906, 0.7041], ["O", "2i", 0.3734, 0.445, 0.4011]], "relaxed_in": "r²SCAN+rVV10", "starting_structure": "a measured one from the Crystallography Open Database"}, "values": {"filled_shells": {"N 2p": {"electrons_per_atom": 3.6, "centre_eV": -6.23, "lower_mark_eV": -11.1, "upper_mark_eV": -2.5}, "H 1s": {"electrons_per_atom": 0.7, "centre_eV": -6.43, "lower_mark_eV": -10.9, "upper_mark_eV": -3.2}, "Co 3d": {"electrons_per_atom": 7.2, "centre_eV": -1.76, "lower_mark_eV": -4.8, "upper_mark_eV": 0.0}, "C 2p": {"electrons_per_atom": 2.6, "centre_eV": -5.75, "lower_mark_eV": -10.1, "upper_mark_eV": -1.9}, "O 2p": {"electrons_per_atom": 4.7, "centre_eV": -4.48, "lower_mark_eV": -8.2, "upper_mark_eV": -1.6}}, "shares_within_0.3_eV_of_the_valence_band_top_percent": {"Co 3d": 89, "O 2p": 7, "C 2p": 3, "N 2p": 1, "the rest": 1}, "shares_within_0.3_eV_of_the_conduction_band_bottom_percent": {"Co 3d": 82, "C 2p": 8, "O 2p": 4, "N 2p": 2, "the rest": 3}, "shares_of_the_highest_filled_state_percent": {"Co 3d": 85, "O 2p": 9, "C 2p": 3, "N 2p": 1, "the rest": 1}, "shares_of_the_lowest_empty_state_percent": {"Co 3d": 80, "C 2p": 10, "O 2p": 4, "N 2p": 2, "the rest": 3}}, "ground_state": {"method": "r²SCAN+rVV10", "program": "our DFT code", "energy_above_hull_meV_per_atom": 166, "magnetic_order": "antiferromagnetic"}, "notes_on_the_results": {"notes": ["What a shell has below the lowest energy that is counted, as in the 2s bands of N, O and F, is left out, so its count can be short. That limit may run through a band here, so the marks and centres of N 2p, H 1s and C 2p may depend on it.", "The remaining notes are on the crystal's structure and ground state.", "Its volume ends 6% smaller than in the measured structure from which it began. The calculation leaves out thermal and zero-point expansion."]}, "run_times": {"this_property": ["Our DFT code, r²SCAN+rVV10 single point with density of states (60 atoms, 48 k-points, 336-point k-mesh for the density of states, spin-polarised): 16 min on 16 vCPUs (AMD EPYC)."]}}